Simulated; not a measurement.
{"formula": "AgVO3", "space_group": "Cm", "property": "band gap", "method": {"name": "HSE06, without phonons or spin–orbit coupling, but for the values that name the coupling", "program": "dft", "known_error": "In our tests on 25 oxides of early transition metals to which it gave 2 to 4 eV, HSE06 missed the measured gap, mostly an edge of absorption, by 0.4 eV on average, and was usually too wide."}, "notes": ["HSE06's band edges were sought on its k-mesh, at points where the ground state's bands lie at or near their edges, and where its own levels pointed to a narrower gap. So a place that symmetry doesn't fix is usually taken from those bands, and is only rough.", "Coordinates of k are in the reciprocal axes of the conventional cell."], "values": {"band_gap_eV": 2.85, "gap_type": "indirect, but nearly direct", "valence_top_at": "near k = (0.64, 0.38, 0.07)", "conduction_bottom_at": "near k = (0.22, 0.44, 0)", "least_direct_gap_eV": 2.87, "least_direct_gap_at": "zone-boundary point k = (0.5, 0.5, 0)", "band_gap_with_spin_orbit_eV": 2.83}, "structure": {"cell": {"a": 18.102, "b": 3.553, "c": 8.012, "beta": 104.64}, "sites": [["Ag", "2a", 0, 0, 0], ["Ag", "2a", 0.0988, 0, 0.7311], ["Ag", "2a", 0.2973, 0, 0.908], ["Ag", "2a", 0.5508, 0, 0.3697], ["V", "2a", 0.2293, 0, 0.4303], ["V", "2a", 0.4204, 0, 0.6383], ["V", "2a", 0.6772, 0, 0.0944], ["V", "2a", 0.8718, 0, 0.3021], ["O", "2a", 0.1427, 0, 0.4644], ["O", "2a", 0.2005, 0, 0.1529], ["O", "2a", 0.2894, 0, 0.6248], ["O", "2a", 0.3601, 0, 0.3651], ["O", "2a", 0.4278, 0, 0.8517], ["O", "2a", 0.5129, 0, 0.6302], ["O", "2a", 0.5851, 0, 0.104], ["O", "2a", 0.6711, 0, 0.8814], ["O", "2a", 0.7388, 0, 0.3607], ["O", "2a", 0.8125, 0, 0.1024], ["O", "2a", 0.8988, 0, 0.575], ["O", "2a", 0.9586, 0, 0.27]], "relaxed_in": "r²SCAN", "starting_structure": "a calculated one from the Materials Project"}, "ground_state": {"method": "r²SCAN", "program": "dft", "energy_above_hull_meV_per_atom": 0, "band_gap_eV": 1.74, "magnetic_order": "none"}, "notes_on_the_results": {"notes": ["At their nearest, the two edges' k-points lie 0.21 Å⁻¹ apart.", "The gap with spin–orbit coupling is HSE06's, less the 0.02 eV that the coupling takes from the gap in r²SCAN on this structure."]}, "run_times": {"this_property": ["HSE06 single point with band energies (20 atoms, 60 k-points, bands at 4 k-points): 2.8 min on 16 vCPUs (AMD EPYC).", "r²SCAN+SOC single point with band energies (20 atoms, 60 k-points, with a search for the band edges over many further k-points): 11 min on 16 vCPUs (AMD EPYC).", "Together these used 3.8 vCPU-hours.", "Of these, the runs added for a study of the band edges with spin–orbit coupling (methods run: r²SCAN+SOC) used 3.0 vCPU-hours.", "A calculation may also rest on runs that weren't added for it."]}}